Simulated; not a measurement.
{"formula": "Mg(OH)F", "space_group": "P2_12_12_1", "property": "spin–orbit splittings at the band edges", "method": {"name": "r²SCAN with spin–orbit coupling", "program": "dft", "known_error": "In our tests on 11 semiconductors with no atom heavier than tellurium, r²SCAN's split-off energies were typically 5% under the measured ones (in Carrier and Wei, arXiv:cond-mat/0403409), while its gaps are usually too narrow, and its spin splittings have had only one test against measurement (Sakano et al., arXiv:1205.3005)."}, "notes": ["The bands, and so the gap, were made self-consistent with spin–orbit coupling, with no atom moved.", "Coordinates of k are in the reciprocal axes of the conventional cell.", "The remaining notes are on the crystal's structure and ground state.", "The gap in r²SCAN is typically 20 to 30% too narrow, by our tests."], "values": {"r²SCAN_gap_without_the_coupling_eV": 6.5, "r²SCAN_gap_with_the_coupling_eV": 6.5, "valence_top_at": "near k = (0, 0.33, 0)", "conduction_bottom_at": "Γ", "valence_spin_splitting_meV": 8, "conduction_spin_splitting_meV": 0, "conduction_spin_splitting_coefficient_α_eV_Å": "under 0.05"}, "structure": {"cell": {"a": 4.546, "b": 5.014, "c": 6.098}, "sites": [["Mg", "4a", 0.2427, 0.0046, 0.1248], ["O", "4a", 0.0002, 0.3511, 0.1231], ["H", "4a", 0.17, 0.468, 0.1226], ["F", "4a", -0.0042, 0.3332, 0.6261]], "relaxed_in": "r²SCAN", "starting_structure": "a calculated one from the Open Quantum Materials Database"}, "ground_state": {"method": "r²SCAN", "program": "dft", "energy_above_hull_meV_per_atom": 0, "magnetic_order": "none"}, "notes_on_the_results": {"notes": ["Without the coupling, neither edge is a threefold level that lies clear of the other bands, so no split-off energy is given.", "Spins at the valence edge: the band's two branches lie 8.5 meV apart. The edge is a valley away from the k-points at which time reversal makes them meet, so it has no linear coefficient.", "Spins at the conduction edge: the band's two branches lie within 1 meV of each other. Near Γ they have no splitting that is linear in k, or one with a coefficient under 0.05 eV Å."]}, "run_times": {"this_property": ["r²SCAN+SOC single point with band energies (16 atoms, 72 k-points, with a search for the band edges over many further k-points): 31 s on 16 vCPUs (Intel Xeon)."]}}